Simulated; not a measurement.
{"formula": "Pd6AlSb2", "space_group": "P-62m", "property": "relaxed structure and formation energy", "method": {"name": "r²SCAN", "program": "dft", "known_error": "On compounds other than oxides and halides in our tests, it missed measured formation enthalpies by 0.06 eV per atom and volumes by 1.6% on average. Its competing phases and elements may have used any of our builds. Put on one zero, their energies agreed within 0.13 meV per atom in nine of ten, but about one magnetic run in fifty ended in another state."}, "notes": ["A learned potential took the relaxation's first steps, and DFT finished it. No distortion of lower symmetry was looked for, except any that an order of spins or orbitals brings, so the crystal may be unstable against one.", "The values with spin–orbit coupling rest on a further run, with no atom moved. All the others leave it out.", "The hull is built from a list of measured and predicted phases of these elements, in the same method. Most of those were relaxed by a learned potential and then loosely by DFT, which in a few left the potential's cell as it was.", "In our tests the cohesive energies of 22 transition metals missed by 0.4 eV per atom on average, and a compound carries its elements' errors in proportion.", "The states at the Fermi level are averaged over about 0.1 eV.", "A label such as Pd1 counts that element's sites, in the structure's order.", "The formation energy is relative to fcc Pd (ferromagnetic in r²SCAN, unlike the real metal; the moments lower that metal by about 10 meV per Pd atom), fcc Al and rhombohedral Sb.", "Our list of phases has no other structure of this formula, so none was compared."], "structure": {"cell": {"a": 7.04, "c": 3.447}, "sites": [["Pd", "3f", 0.3779, 0, 0], ["Pd", "3g", 0.7415, 0, 0.5], ["Al", "1a", 0, 0, 0], ["Sb", "2d", "1/3", "2/3", 0.5]], "relaxed_in": "r²SCAN", "before_relaxation": {"source": "a calculated one from the Alexandria database", "space_group": "P-62m", "cell": {"a": 7.128, "c": 3.438}, "sites": [["Pd", "3f", 0.3782, 0, 0], ["Pd", "3g", 0.7395, 0, 0.5], ["Al", "1a", 0, 0, 0], ["Sb", "2d", "1/3", "2/3", 0.5]]}}, "values": {"formation_energy_eV_per_atom": -0.59, "energy_above_hull_meV_per_atom": 0, "cohesive_energy_eV_per_atom": 4.29, "band_gap_eV": 0.0, "states_at_fermi_level_per_eV_per_atom": 0.18, "unenhanced_sommerfeld_coefficient_mJ_per_K2_per_mol_of_atoms": 0.42, "density_g_per_cm3": 10.2, "volume_Å3_per_atom": 16.44, "magnetic_order": "none", "formation_energy_with_spin_orbit_eV_per_atom": -0.583, "band_gap_with_spin_orbit_eV": 0.0, "states_at_fermi_level_with_spin_orbit_per_eV_per_atom": 0.18, "dimensions_of_bonding": 3, "is_polar": false, "nearest_neighbours_Å": {"Pd–Al": 2.51, "Pd–Sb": 2.65}, "neighbours": {"Pd1": "1 Al at 2.66 Å, 4 Sb at 2.80 Å and 6 Pd (4 at 2.92 and 2 at 3.09 Å)", "Pd2": "2 Al at 2.51 Å, 2 Sb at 2.65 Å and 8 Pd (4 at 2.92, 2 at 3.09 and 2 at 3.15 Å)", "Al": "9 Pd (6 at 2.51 and 3 at 2.66 Å) [tricapped trigonal prism]", "Sb": "9 Pd (3 at 2.65 and 6 at 2.80 Å)"}, "shortest_distances_of_other_pairs_Å": {"Al–Al": 3.45, "Sb–Sb": 3.45}, "lowest_mixture_of_other_formulas": [{"formula": "Pd2Sb", "space_group": "Cmc2_1", "share_of_atoms": 0.667, "formation_energy_eV_per_atom": -0.446, "structure_is_from": "the Materials Project"}, {"formula": "Pd2Al", "space_group": "Pnma", "share_of_atoms": 0.333, "formation_energy_eV_per_atom": -0.828, "structure_is_from": "the Materials Project"}], "energy_above_that_mixture_meV_per_atom": -17}, "notes_on_the_results": {"notes": ["No lower state came from starting with parallel spins."]}, "run_times": {"relaxation_and_ground_state": ["The learned potential PET-MAD, first guess at the structure, which DFT may not use (9 atoms): 9 s on 4 vCPUs (Intel Xeon).", "r²SCAN single point, 5 runs (9 atoms): from 10 s (250 k-points, light settings) to 21 s (686 k-points) on 4 vCPUs (AMD EPYC), summing to 74 s.", "r²SCAN relaxation (9 atoms, 360 k-points, 7 steps): 31 s on 4 vCPUs (AMD EPYC).", "r²SCAN single point with band energies (9 atoms, 432 k-points, bands at 158 k-points): 14 s on 16 vCPUs (AMD EPYC).", "r²SCAN single point with density of states (9 atoms, 144 k-points, 1,152-point k-mesh for the density of states): 20 s on 4 vCPUs (AMD EPYC).", "r²SCAN+SOC single point with density of states (9 atoms, 144 k-points, 1,152-point k-mesh for the density of states): 17 s on 16 vCPUs (AMD EPYC).", "Together these used 17 vCPU-minutes."]}}